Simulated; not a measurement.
{"formula": "Na3PS4", "space_group": "P-42_1c", "property": "surface energy and band edges", "of": {"face": "(0 0 1)", "termination": "2 S, with Na at 0.57 Å beneath it as cut"}, "method": {"name": "r²SCAN on a slab, with HSE06 for the band edges that are marked so", "program": "dft", "known_error": "In our tests on ten faces, ionisation energies were on average 0.4 eV off in HSE06 and 0.8 in r²SCAN, and up to 1.1 and 1.7 too low (MgO), and seven faces' affinities 0.3 and 0.4 eV off on average, and up to 0.9 and 1.2; the surface energy is untested."}, "notes": ["The cut breaks 16.7 Na–S (2.92 to 2.97 Å) bonds per nm², for the two new faces together.", "The slab is bare and stoichiometric. A learned potential (PET-OMat) chose its cut and starting positions, from which r²SCAN relaxed it, with its middle held. A reconstruction may have been missed.", "The remaining notes are on the crystal's structure and ground state.", "The gap in r²SCAN is typically 20 to 30% too narrow, by our tests."], "structure": {"cell": {"a": 6.925, "c": 7.114}, "sites": [["Na", "2a", 0, 0, 0], ["Na", "4d", 0, 0.5, 0.0844], ["P", "2b", 0, 0, 0.5], ["S", "8e", 0.151, 0.1914, 0.3349]], "relaxed_in": "r²SCAN", "starting_structure": "a measured one from the Crystallography Open Database", "slab": {"atoms": 48, "thickness_A": 21.3, "surface_cell": {"a": 6.92, "b": 6.92, "gamma": 90.0}}}, "values": {"surface_energy_J_per_m2": 0.34, "ionisation_energy_eV": 5.86, "electron_affinity_eV": 3.18, "ionisation_energy_hse06_eV": 6.3, "electron_affinity_hse06_eV": 2.92, "gap_at_face_eV": 2.68, "tensile_surface_stress_averaged_over_directions_N_per_m": 0.8, "outer_atoms_move_out_from_slab_middle_A": {"S": 0.1}}, "ground_state": {"method": "r²SCAN", "program": "dft", "energy_above_hull_meV_per_atom": 0, "magnetic_order": "none"}, "notes_on_the_results": {"notes": ["The remaining notes are on the crystal's structure and ground state.", "An estimate puts this formula's other structure higher. It rests on a stored DFT result in the DFT code's r²SCAN+rVV10, shifted by a fit to the scale of the DFT code's r²SCAN. Only the shift depends on a structure that a learned potential relaxed."]}, "run_times": {"this_property": ["The learned potential PET-OMat, first guess at the structure, which DFT may not use (16 atoms): 8 s on 4 vCPUs (Intel Xeon).", "The learned potential PET-OMat, screening and relaxations of candidate slabs, 3 runs (at most 128 atoms): from 40 s (1 face) to 6.7 min (12 faces) on 16 vCPUs (AMD EPYC), summing to 8.4 min.", "r²SCAN relaxation in a fixed cell, 2 runs (cell with vacuum): 4 s (32 atoms, 9 k-points, 6 steps) and 4 s (48 atoms, 6 k-points, 4 steps) on one H100 GPU.", "r²SCAN relaxation in a fixed cell, 3 runs (cell with vacuum): from 31 s (48 atoms, 9 k-points, 5 steps) to 54 s (80 atoms, 6 k-points, 6 steps) on 16 vCPUs (Intel Xeon), summing to 2.0 min.", "r²SCAN relaxation in a fixed cell (32 atoms, 9 k-points, cell with vacuum, 4 steps): 63 s on 4 vCPUs (Intel Xeon Platinum 8488C).", "r²SCAN single point, 9 runs: from 6 s (16 atoms, 36 k-points) to 75 s (48 atoms, 9 k-points, cell with vacuum) on 4 vCPUs, summing to 5.0 min.", "r²SCAN single point, 3 runs (9 k-points, cell with vacuum): from 8 s (48 atoms) to 41 s (80 atoms) on 16 vCPUs, summing to 73 s.", "r²SCAN single point with band energies, 3 runs (9 k-points, cell with vacuum): from 19 s (48 atoms, bands at 16 k-points) to 2.2 min (80 atoms, bands at 14 k-points) on 16 vCPUs, summing to 2.9 min.", "r²SCAN single point with band energies, 2 runs (16 atoms, bands at 1 k-point): 11 s (3×3×3 k-mesh) and 12 s (32 k-points) on 4 vCPUs (Intel Xeon).", "HSE06 single point (16 atoms, 32 k-points): 23 s on 16 vCPUs (AMD EPYC).", "HSE06 single point, 3 runs (4 k-points, cell with vacuum): from 13 s (32 atoms) to 77 s (48 atoms) on 16 vCPUs, summing to 2.1 min.", "Together these used 5.0 vCPU-hours and 8 s of an H100.", "These runs were for 3 cuts of its faces together."]}}